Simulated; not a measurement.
{"formula": "CoPuF6", "space_group": "R-3", "property": "magnetic ground state among collinear orders", "method": {"name": "r²SCAN+U (U = 2.3 eV on Co and 1 eV on Pu)", "program": "dft", "known_error": "On oxides and halides with a U in our tests, it told rightly whether a magnet has a net moment or is an antiferromagnet in 158 of 184, missed measured ordered moments by 0.3 μB on average, and gave an order to 10 of 11 that really have none."}, "notes": ["The moments are spins alone, and a site's is that within a sphere whose radius is about 0.4 of its atom's shortest bond.", "The values with spin–orbit coupling rest on a further run, with no atom moved and the spins started along c. All the others leave it out. A small change in an actinide's spin doesn't show that the coupling matters little.", "The moments on plutonium are the spins alone, without the orbital moment, which opposes the spin and is usually as large or larger. The real moments on plutonium, and their order, may be quite different, or they may vanish.", "In our tests on five chlorides and bromides, the gap in r²SCAN with a U was up to 1.5 eV too narrow. We have tested no fluoride, whose gap may be several eV too narrow."], "caution": "Some of these results are doubtful; see the notes after them.", "structure": {"cell": {"a": 5.3, "c": 15.072}, "sites": [["Co", "3a", 0, 0, 0], ["Pu", "3b", 0, 0, 0.5], ["F", "18f", 0.0102, 0.3728, 0.746]], "relaxed_in": "r²SCAN+U (U = 2.3 eV on Co and 1 eV on Pu)", "starting_structure": "a calculated one from the Alexandria database"}, "values": {"magnetic_order": "ferrimagnetic", "kind_of_order_is_decided_in_this_method": true, "net_moment_μB_per_formula_unit": 1.0, "magnetisation_T": 0.095, "site_moments_μB": {"Co": -2.66, "Pu": 3.51}, "with_spin_orbit": {"sizes_of_spin_moments_μB": {"Co": 2.65, "Pu": 3.35}, "net_spin_moment_μB_per_formula_unit": 0.84}, "without_it_on_the_same_k_points": {"sizes_of_spin_moments_μB": {"Co": 2.66, "Pu": 3.51}, "net_spin_moment_μB_per_formula_unit": 1.0}, "list_of_orders": [{"order": "the ground state's order (spins opposed in all of the Co–Pu pairs at 3.96 Å, none of the Co–Co pairs at 5.30 Å and none of the Pu–Pu pairs at 5.30 Å)", "energy_meV_per_magnetic_atom": -7.8}, {"order": "spins opposed in 2/3 of the Co–Pu pairs at 3.96 Å, 2/3 of the Co–Co pairs at 5.30 Å and 2/3 of the Pu–Pu pairs at 5.30 Å", "energy_meV_per_magnetic_atom": -5.1}, {"order": "spins opposed in half of the Co–Pu pairs at 3.96 Å, none of the Co–Co pairs at 5.30 Å and 2/3 of the Pu–Pu pairs at 5.30 Å", "energy_meV_per_magnetic_atom": -3.4}, {"order": "parallel spins", "energy_meV_per_magnetic_atom": 0}]}, "ground_state": {"method": "r²SCAN+U", "program": "dft", "energy_above_hull_meV_per_atom": 64}, "notes_on_the_results": {"notes": ["By their coarse meshes of k-points, the list's energies can be several meV off.", "Spins are opposed in all of the Co–Pu pairs at 3.96 Å and in none of the Co–Co pairs at 5.30 Å. The pairs that F bridges at over 140° are Co–F–Pu at 3.96 Å (141°), all opposed.", "This is the lowest state found from seven collinear starts. The list's distances and energies, per Co or Pu atom, are from rougher runs with fewer k-points, on the structure relaxed from parallel spins. With the full k-points, and relaxed only where that promised a gain, this state lies 7.9 meV per Co or Pu atom below parallel spins. Relaxing this order promised next to no gain, so its structure is the one to which the parallel start relaxed. The list leaves out further states, from −3.4 up.", "The electrons with a U may settle in several states, and this is the lowest that a search found in this cell."]}}